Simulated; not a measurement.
{"formula": "YVO4", "space_group": "I4_1/amd", "property": "formation and cohesive energy", "units": {"formation energy": "eV per atom", "cohesive energy": "eV per atom"}, "notes": ["The measured volume is a single paper's, mostly at room temperature, and other papers' can differ from it by 1 or 2%.", "These energies are for 0 K, without zero-point motion, and without spin–orbit coupling unless their method names it.", "The starting structure is a measured one from the Crystallography Open Database, with 12 atoms in the primitive cell.", "The ground states with a U are in PBE+U (U = 2.4 eV on V).", "A method without structure_from relaxed the crystal itself. Its time sums all of its runs on this crystal, with any search of magnetic orders. A method with structure_from starts from that ground state, whose runs its time leaves out, and so does one with relaxed_again_from, which then relaxes the crystal by its own method. Runs on elements and free atoms, which many crystals share, are mostly left out too. Machines differ, so like runs' times can differ severalfold. K-points are counted before symmetry."], "calculated": {"the local density approximation": [{"method": "LDA", "program": "our DFT code", "notes": ["Its PAW files were made for PBE, and in tests two programs' LDA formation energies typically differed by 0.01 eV per atom, and by 0.02 in oxides."], "values": {"formation energy": -3.347}, "volume_above_measured_percent": -3.9, "vCPU_hours": 0.039, "longest_run": "Our DFT code, LDA relaxation (12 atoms, 4×4×4 k-mesh, 4 steps): 13 s on 4 vCPUs (AMD EPYC)"}], "GGAs": [{"method": "BLYP", "program": "our DFT code", "values": {"formation energy": -3.215}, "volume_above_measured_percent": 5.2, "vCPU_hours": 0.047, "longest_run": "Our DFT code, BLYP single point (12 atoms, 4×4×4 k-mesh, spin-polarised): 11 s on 4 vCPUs (Intel Xeon)"}, {"method": "PBE", "program": "VASP 6.6.1", "values": {"formation energy": -3.049}, "volume_above_measured_percent": 2.4}, {"method": "PBE", "program": "our DFT code", "values": {"formation energy": -3.046}, "volume_above_measured_percent": 2.4, "vCPU_hours": 0.042, "longest_run": "Our DFT code, PBE relaxation (12 atoms, 4×4×4 k-mesh, 6 steps): 19 s on 4 vCPUs (AMD EPYC)"}, {"method": "PBEsol", "program": "our DFT code", "values": {"formation energy": -3.096}, "volume_above_measured_percent": -1.1, "vCPU_hours": 0.026, "longest_run": "Our DFT code, PBEsol relaxation (12 atoms, 4×4×4 k-mesh, 6 steps): 8 s on 4 vCPUs (AMD EPYC)"}, {"method": "PBEsol", "program": "VASP 6.6.1", "values": {"formation energy": -3.103}, "volume_above_measured_percent": -1.0}, {"method": "revPBE", "program": "our DFT code", "values": {"formation energy": -2.91}, "volume_above_measured_percent": 4.6, "vCPU_hours": 0.033, "longest_run": "Our DFT code, revPBE single point (12 atoms, 4×4×4 k-mesh, spin-polarised): 11 s on 4 vCPUs (Intel Xeon)"}, {"method": "RPBE", "program": "our DFT code", "values": {"formation energy": -2.907}, "volume_above_measured_percent": 5.5, "vCPU_hours": 0.049, "longest_run": "Our DFT code, RPBE relaxation (12 atoms, 4×4×4 k-mesh, 7 steps): 21 s on 4 vCPUs (AMD EPYC)"}], "GGAs with dispersion forces": [{"method": "BEEF-vdW", "program": "VASP 6.6.1", "values": {"formation energy": -3.076}, "volume_above_measured_percent": 3.6}, {"method": "optB86b-vdW", "program": "VASP 6.6.1", "values": {"formation energy": -3.215}, "volume_above_measured_percent": 0.4}, {"method": "PBE+D3", "program": "our DFT code", "values": {"formation energy": -3.059}, "volume_above_measured_percent": 0.5, "vCPU_hours": 0.049, "longest_run": "Our DFT code, PBE+D3 relaxation (12 atoms, 4×4×4 k-mesh, 7 steps): 21 s on 4 vCPUs (AMD EPYC)"}, {"method": "rev-vdW-DF2", "program": "VASP 6.6.1", "values": {"formation energy": -3.206}, "volume_above_measured_percent": 0.7}, {"method": "revPBE+D3", "program": "our DFT code", "values": {"formation energy": -2.94}, "volume_above_measured_percent": 0.8, "vCPU_hours": 0.031, "longest_run": "Our DFT code, revPBE+D3 relaxation (12 atoms, 4×4×4 k-mesh, 7 steps): 10 s on 4 vCPUs (AMD EPYC)"}, {"method": "rVV10", "program": "VASP 6.6.1", "values": {"formation energy": -3.234}, "volume_above_measured_percent": 2.8}, {"method": "vdW-DF-cx", "program": "VASP 6.6.1", "values": {"formation energy": -3.147}, "volume_above_measured_percent": -0.3}, {"method": "vdW-DF2", "program": "VASP 6.6.1", "values": {"formation energy": -3.4}, "volume_above_measured_percent": 6.4}, {"method": "vdW-DF3-opt2", "program": "VASP 6.6.1", "values": {"formation energy": -3.238}, "volume_above_measured_percent": 0.3}], "meta-GGAs": [{"method": "LAK", "program": "VASP 6.6.1", "values": {"formation energy": -3.326}, "volume_above_measured_percent": 2.2, "notes_on_the_results": {"notes": ["Its formation energy is from hcp Y (space group P6_3/mmc, ferromagnetic in LAK, unlike the real metal), bcc V (space group Im-3m, antiferromagnetic in LAK, unlike the real metal) and O₂ molecules."]}}, {"method": "MS2", "program": "VASP 6.6.1", "values": {"formation energy": -3.123}, "volume_above_measured_percent": 0.1, "notes_on_the_results": {"notes": ["Its formation energy is from hcp Y (space group P6_3/mmc, ferromagnetic in MS2, unlike the real metal), bcc V (space group Im-3m) and O₂ molecules."]}}, {"method": "revTPSS", "program": "VASP 6.6.1", "notes": ["In our tests this functional took one or more elements, which it isn't run on, to energies that seem too low by over 0.1 eV per atom. A compound could do the same."], "values": {"formation energy": -3.026}, "volume_above_measured_percent": 1.3}, {"method": "r²SCAN", "program": "our DFT code", "values": {"formation energy": -3.294, "cohesive energy": 6.65}, "volume_above_measured_percent": 0.2, "vCPU_hours": 0.063, "longest_run": "Our DFT code, r²SCAN relaxation (12 atoms, 4×4×4 k-mesh, 5 steps): 21 s on 4 vCPUs (AMD EPYC)", "notes_on_the_results": {"notes": ["Its formation energy is from hcp Y (space group P6_3/mmc, ferromagnetic in r²SCAN, unlike the real metal; the moments lower it by about 40 meV per atom), bcc V (space group Im-3m) and O₂ molecules."]}}, {"method": "r²SCAN", "program": "VASP 6.6.1", "values": {"formation energy": -3.303, "cohesive energy": 6.64}, "volume_above_measured_percent": 0.3, "notes_on_the_results": {"notes": ["Its formation energy is from hcp Y (space group P6_3/mmc, ferromagnetic in r²SCAN, unlike the real metal; the moments lower it by about 40 meV per atom), bcc V (space group Im-3m) and O₂ molecules."]}}, {"method": "r²SCAN", "program": "ABINIT 10.8.3", "notes": ["With this program's PAW files, the formation energies of some oxides, nitrides and fluorides lay 0.04 to 0.07 eV per atom from another program's in tests."], "values": {"formation energy": -3.268}, "volume_above_measured_percent": 0.4, "notes_on_the_results": {"notes": ["Its formation energy is from hcp Y (space group P6_3/mmc, ferromagnetic in r²SCAN, unlike the real metal; the moments lower it by about 40 meV per atom), bcc V (space group Im-3m) and O₂ molecules."]}}, {"method": "r²SCAN+D3", "program": "our DFT code", "values": {"formation energy": -3.303}, "volume_above_measured_percent": -0.6, "vCPU_hours": 0.052, "longest_run": "Our DFT code, r²SCAN+D3 relaxation (12 atoms, 4×4×4 k-mesh, 6 steps): 13 s on 4 vCPUs (AMD EPYC)", "notes_on_the_results": {"notes": ["Its formation energy is from hcp Y (space group P6_3/mmc, ferromagnetic in r²SCAN+D3, unlike the real metal; the moments lower it by about 40 meV per atom), bcc V (space group Im-3m) and O₂ molecules."]}}, {"method": "r²SCAN+D4", "program": "our DFT code", "values": {"formation energy": -3.335}, "volume_above_measured_percent": -0.5, "vCPU_hours": 0.071, "longest_run": "Our DFT code, r²SCAN+D4 single point (12 atoms, 4×4×4 k-mesh, spin-polarised): 23 s on 4 vCPUs (Intel Xeon)", "notes_on_the_results": {"notes": ["Its formation energy is from hcp Y (space group P6_3/mmc, ferromagnetic in r²SCAN+D4, unlike the real metal; the moments lower it by about 40 meV per atom), bcc V (space group Im-3m) and O₂ molecules."]}}, {"method": "r²SCAN+rVV10", "program": "our DFT code", "values": {"formation energy": -3.332, "cohesive energy": 6.78}, "volume_above_measured_percent": -0.6, "vCPU_hours": 0.12, "longest_run": "Our DFT code, r²SCAN+rVV10 relaxation (12 atoms, 4×4×4 k-mesh, 6 steps): 49 s on 4 vCPUs (AMD EPYC)", "notes_on_the_results": {"notes": ["Its formation energy is from hcp Y (space group P6_3/mmc, ferromagnetic in r²SCAN+rVV10, unlike the real metal; the moments lower it by about 40 meV per atom), bcc V (space group Im-3m) and O₂ molecules."]}}, {"method": "SCAN", "program": "VASP 6.6.1", "values": {"formation energy": -3.329}, "volume_above_measured_percent": -0.4, "notes_on_the_results": {"notes": ["Its formation energy is from hcp Y (space group P6_3/mmc, ferromagnetic in SCAN, unlike the real metal), bcc V (space group Im-3m, ferromagnetic in SCAN, unlike the real metal) and O₂ molecules."]}}], "functionals with a Hubbard U": [{"method": "PBE+U", "program": "our DFT code", "is_fitted_to_such_measurements": true, "notes": ["The reference energies of O₂, F₂, Cl₂ and each metal with a U, and most values of U, were fitted to measured formation enthalpies, which may have included this crystal's."], "values": {"formation energy": -3.195}, "volume_above_measured_percent": 2.5, "vCPU_hours": 0.061, "longest_run": "Our DFT code, PBE+U relaxation (12 atoms, 4×4×4 k-mesh, 6 steps): 18 s on 4 vCPUs (Intel Xeon)"}], "hybrid functionals": [{"method": "B3LYP", "program": "our DFT code", "values": {}, "volume_above_measured_percent": 2.2, "vCPU_hours": 0.3, "longest_run": "Our DFT code, B3LYP relaxation (12 atoms, 3×3×3 k-mesh, 5 steps): 32 s on 16 vCPUs (AMD EPYC)", "notes_on_the_results": {"notes": ["Its formation energy is from hcp Y (space group P6_3/mmc, antiferromagnetic in the lowest state that our search found in B3LYP, unlike the real metal), bcc V (space group Im-3m) and O₂ molecules."]}}, {"method": "HSE06", "program": "our DFT code", "values": {"formation energy": -3.153}, "volume_above_measured_percent": -0.3, "vCPU_hours": 0.37, "longest_run": "Our DFT code, HSE06 relaxation (12 atoms, 3×3×3 k-mesh, 5 steps): 50 s on 16 vCPUs (AMD EPYC)", "notes_on_the_results": {"notes": ["Its formation energy is from hcp Y (space group P6_3/mmc, ferromagnetic in the lowest state that our search found in HSE06, unlike the real metal; the moments lower it by about 50 meV per atom), bcc V (space group Im-3m, ferromagnetic in the lowest state that our search found in HSE06, unlike the real metal; the moments lower it by about 35 meV per atom) and O₂ molecules."]}}, {"method": "HSE06+D3", "program": "our DFT code", "values": {"formation energy": -3.146}, "volume_above_measured_percent": -2.4, "vCPU_hours": 0.37, "longest_run": "Our DFT code, r²SCAN+rVV10 relaxation (12 atoms, 4×4×4 k-mesh, 6 steps): 49 s on 4 vCPUs (AMD EPYC)", "notes_on_the_results": {"notes": ["Its formation energy is from hcp Y (space group P6_3/mmc, antiferromagnetic in the lowest state that our search found in HSE06+D3, unlike the real metal), bcc V (space group Im-3m, ferromagnetic in the lowest state that our search found in HSE06+D3, unlike the real metal; the moments lower it by about 35 meV per atom) and O₂ molecules."]}}, {"method": "HSEsol", "program": "our DFT code", "values": {"formation energy": -3.216}, "volume_above_measured_percent": -2.6, "vCPU_hours": 0.27, "longest_run": "Our DFT code, HSEsol relaxation (12 atoms, 3×3×3 k-mesh, 6 steps): 36 s on 16 vCPUs (AMD EPYC)", "notes_on_the_results": {"notes": ["Its formation energy is from hcp Y (space group P6_3/mmc, ferromagnetic in the lowest state that our search found in HSEsol, unlike the real metal), bcc V (space group Im-3m, ferromagnetic in the lowest state that our search found in HSEsol, unlike the real metal) and O₂ molecules."]}}, {"method": "PBE0", "program": "our DFT code", "values": {}, "volume_above_measured_percent": -0.3, "vCPU_hours": 0.31, "longest_run": "Our DFT code, PBE0 relaxation (12 atoms, 3×3×3 k-mesh, 5 steps): 39 s on 16 vCPUs (AMD EPYC)", "notes_on_the_results": {"notes": ["Its formation energy is from hcp Y (space group P6_3/mmc, ferromagnetic in the lowest state that our search found in PBE0, unlike the real metal), bcc V (space group Im-3m) and O₂ molecules."]}}, {"method": "r²SCAN0", "program": "our DFT code", "values": {}, "volume_above_measured_percent": -1.4, "vCPU_hours": 0.41, "longest_run": "Our DFT code, r²SCAN0 relaxation (12 atoms, 3×3×3 k-mesh, 6 steps): 57 s on 16 vCPUs (AMD EPYC)", "notes_on_the_results": {"notes": ["Its formation energy is from hcp Y (space group P6_3/mmc, antiferromagnetic in the lowest state that our search found in r²SCAN0, unlike the real metal), bcc V (space group Im-3m) and O₂ molecules."]}}, {"method": "r²SCANh", "program": "our DFT code", "values": {}, "volume_above_measured_percent": -0.5, "vCPU_hours": 0.27, "longest_run": "Our DFT code, r²SCANh relaxation (12 atoms, 3×3×3 k-mesh, 5 steps): 32 s on 16 vCPUs (AMD EPYC)", "notes_on_the_results": {"notes": ["Its formation energy is from hcp Y (space group P6_3/mmc, ferromagnetic in the lowest state that our search found in r²SCANh, unlike the real metal; the moments lower it by about 75 meV per atom), bcc V (space group Im-3m) and O₂ molecules."]}}]}, "without_a_value": [{"methods": ["AM05 in VASP"], "why": "Our set-up doesn't run it."}, {"methods": ["optB88-vdW in VASP"], "why": "Our set-up doesn't run it."}, {"methods": ["r²SCAN-L in VASP"], "why": "Our set-up doesn't run it."}, {"methods": ["OFR2 in VASP"], "why": "Our set-up doesn't run it."}]}